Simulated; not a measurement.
{"formula": "C7H7IO", "space_group": "Pca2_1", "property": "refractive index and optical absorption", "method": {"name": "r²SCAN+rVV10 by independent particles, moved to HSE06's gap, without excitons, local fields, phonons or spin–orbit coupling", "program": "dft", "known_error": "In our tests on three crystals of molecules or rare-gas atoms the refractive index was 6 to 9% too high, partly because their relaxed cells are denser than the measured ones."}, "notes": ["Local fields, which are strong in a molecule or a molecular ion, would lower the index most along its bonds, and can halve the birefringence, though they hardly changed a carbonate's. If p, d or f levels of I form a band edge, spin–orbit coupling mixes them, which can brighten a weak or forbidden transition, though not one that parity forbids, and can shrink the spread between polarisations.", "The onsets rest on HSE06's gap, which is too narrow in such crystals, and leave out excitons, which lower a real edge and so take back much of that error, or reverse it. In our two tests, that gap lay 0.3 and 0.4 eV above the measured edge of absorption.", "The remaining notes are on the crystal's structure and ground state.", "In a crystal of molecules, the gap in r²SCAN+rVV10 was typically 35 to 45% narrower than by G₀W₀ in our tests."], "values": {"refractive_index_at_long_wavelengths": 1.8, "electronic_permittivity": 3.26, "refractive_index_at_589_nm": 1.85, "refractive_index_at_589_nm_by_polarisation": {"along a": 1.85, "along b": 1.66, "along c": 2.02}, "birefringence_at_long_wavelengths": 0.318, "birefringence_at_589_nm": 0.356, "abbe_number": 23, "onset_of_direct_absorption_at_1_per_μm_eV": 4.4, "onset_above_band_gap_eV": 0.0, "onset_of_direct_absorption_at_10_per_μm_eV": 4.56, "direct_absorption_at_589_nm_per_μm": 0, "efficiency_of_an_ideal_solar_cell_0.5_μm_thick_by_direct_absorption_percent": 0.0}, "structure": {"cell": {"a": 6.177, "b": 7.019, "c": 16.7}, "sites": [["C", "4a", 0.0064, 0.2456, 0], ["C", "4a", 0.0237, 0.3175, 0.1409], ["C", "4a", 0.1157, 0.3265, 0.0647], ["C", "4a", 0.1772, 0.7676, 0.6517], ["C", "4a", 0.1955, 0.8398, 0.5114], ["C", "4a", 0.2118, 0.8452, 0.0868], ["C", "4a", 0.212, 0.3259, 0.4086], ["H", "4a", 0.0549, 0.9111, 0.0952], ["H", "4a", 0.1107, 0.3781, 0.1911], ["H", "4a", 0.0858, 0.2618, 0.4457], ["H", "4a", 0.1774, 0.2993, 0.3457], ["H", "4a", 0.2188, 0.4793, 0.4196], ["H", "4a", 0.224, 0.9038, 0.9603], ["H", "4a", 0.272, 0.3942, 0.0575], ["O", "4a", 0.0835, 0.2394, 0.9239], ["I", "4a", 0.1783, 0.7809, 0.2654]], "relaxed_in": "r²SCAN+rVV10", "starting_structure": "a measured one from the Crystallography Open Database"}, "ground_state": {"method": "r²SCAN+rVV10", "program": "dft", "energy_above_hull_meV_per_atom": 215, "magnetic_order": "none"}, "notes_on_the_results": {"notes": ["Every transition is moved up by 0.79 eV, which makes the least direct gap 4.39 eV, as in HSE06. That is also its band gap.", "The transition across r²SCAN+rVV10's least direct gap, at Γ, is weak: its Kane energy 2|p|²/m is 0.72 eV, as a mean over polarisations (1.6 along a, 0.00 along b and 0.59 along c). That is summed over the 2 transitions within about 0.03 eV of the lowest. The first transition at that point whose mean Kane energy is 1 eV or more lies 0.96 eV higher.", "Some polarisation reaches 1 per μm at 4.39 eV, and at 4.54 eV all of them do, a spread of 0.15 eV. By axis, it is first reached at 4.39 eV along a, 4.54 eV along b and 4.40 eV along c.", "Up to 11 eV, the mean ε₂, smoothed by 0.1 eV, has peaks of 4.7 at 5.4 eV, 3.8 at 6.0 eV and 4.1 at 7.8 eV."]}, "run_times": {"this_property": ["HSE06 single point with band energies (64 atoms, 8 k-points, bands at 5 k-points): 38 s on 32 vCPUs (Intel Xeon).", "r²SCAN+rVV10 single point with independent-particle optics (64 atoms, 24 k-points, 283 bands, k·p interpolation between the k-points): 61 s on 16 vCPUs (AMD EPYC).", "r²SCAN+rVV10 single point with independent-particle optics (64 atoms, 24 k-points, 1 k-point for the optics, 101 empty bands): 31 s on 16 vCPUs (AMD EPYC).", "Together these used 45 vCPU-minutes."]}}